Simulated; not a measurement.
{"formula": "Mg2ZnN2", "space_group": "I4/mmm", "property": "lattice thermal conductivity", "of": {"temperature_K": 300}, "method": {"name": "the phonons' Boltzmann equation with three-phonon, four-phonon and isotope scattering, and wave-like tunnelling between branches, on forces from r²SCAN", "program": "The DFT code, phono3py 4.13 and FourPhonon 1.3, with our own scripts for the force constants", "known_error": "In our test of r²SCAN near 300 K on 44 crystals that are bonded in three dimensions, it lay typically 13% above single crystals' measured values and 50% above polycrystals', and one in ten was off by a factor of 2."}, "notes": ["The crystal is taken as perfectly ordered, and any mixing of its elements on one kind of site, as in a solid solution, would usually lower the conductivity, and greatly if their masses differ widely.", "The conductivity is a mean over directions, for the perfect lattice as it is at 0 K, whether or not that survives to this temperature.", "The force constants were fitted to the forces in 102 randomly displaced supercells, with Born charges found by perturbation theory with r²SCAN.", "The strongest bonds set the cubic forces' share, which says little of a loosely held atom.", "The carriers' medians are weighted by the heat that each mode carries, and that of the free path needn't be the product of the other two. These medians follow whichever modes still carry the heat, so more scattering can raise them.", "Branches are counted from the lowest at each wavevector.", "The phonons' mesh has 2,890 wavevectors, and a listed mode's share of the heat is that of all its equivalent wavevectors together. The modes nearest Γ also stand for the longer waves that the mesh misses, so their shares, and those of the lowest frequencies, depend on the mesh.", "Tunnelling between branches is in the conductivity, and is left out of the shares of the heat and of the medians.", "The grains' walls are taken to scatter every phonon. The values by axis within one grain have the bulk crystal's tunnelling.", "Wavevectors q are in the reciprocal axes of the conventional cell."], "structure": {"cell": {"a": 3.128, "c": 12.132}, "sites": [["Mg", "4e", 0, 0, 0.3277], ["Zn", "2a", 0, 0, 0], ["N", "4e", 0, 0, 0.1504]], "relaxed_in": "r²SCAN", "starting_structure": "a calculated one, made by putting other elements into a structure from the Materials Project or the Crystallography Open Database and relaxing it with the learned potential PET-OMat"}, "values": {"conductivity_W_per_m_K": 18, "conductivity_by_axis_W_per_m_K": {"a": 16, "b": 16, "c": 21}, "isotopically_pure_conductivity_W_per_m_K": 19, "conductivity_in_100_nm_grains_W_per_m_K": 11, "conductivity_by_axis_within_one_100_nm_grain_W_per_m_K": {"a": 10, "b": 10, "c": 12}, "frequency_below_which_heat_is_carried_in_100_nm_grains_cm-1": {"50%": 155, "90%": 368}, "percent_of_heat_by_the_lowest_three_branches_in_100_nm_grains": 57, "lattice_thermal_diffusivity_mm2_per_s": 6.6, "isochoric_heat_capacity_MJ_per_m3_K": 2.71, "heat_carriers": {"median_free_path_nm": 38, "median_speed_km_per_s": 4.4, "median_lifetime_ps": 8.3, "percent_of_heat_capacity_that_carries_half_the_heat": 1.2}, "frequency_below_which_heat_is_carried_cm-1": {"50%": 97, "90%": 309}, "percent_of_heat_by_frequency_cm-1": {"0 to 50": 23, "50 to 100": 29, "100 to 150": 15, "150 to 200": 12, "200 to 250": 6, "250 to 300": 3, "300 to 350": 4, "350 to 400": 2, "over 400": 4}, "percent_of_heat_by_branch": {"1": 23, "2": 21, "3": 29, "4": 7, "5": 6, "6": 1, "7 to 15": 14}, "modes_that_carry_the_most_heat": [{"branch": 3, "at": "q = (1/17, 0, 1/5)", "equivalent_wavevectors": 8, "frequency_cm-1": 61, "speed_km_per_s": 7.8, "lifetime_ps": 50, "percent_of_heat": 5.4}, {"branch": 1, "at": "q = (1/17, 1/17, 1/5)", "equivalent_wavevectors": 8, "frequency_cm-1": 49, "speed_km_per_s": 4.6, "lifetime_ps": 110, "percent_of_heat": 3.7}, {"branch": 1, "at": "q = (1/17, 0, 0)", "equivalent_wavevectors": 4, "frequency_cm-1": 20, "speed_km_per_s": 3.4, "lifetime_ps": 280, "percent_of_heat": 3.5}, {"branch": 2, "at": "q = (1/17, 1/17, 0)", "equivalent_wavevectors": 4, "frequency_cm-1": 45, "speed_km_per_s": 4.7, "lifetime_ps": 140, "percent_of_heat": 2.8}, {"branch": 3, "at": "q = (1/17, 0, 0)", "equivalent_wavevectors": 4, "frequency_cm-1": 49, "speed_km_per_s": 7.2, "lifetime_ps": 41, "percent_of_heat": 2.3}, {"branch": 1, "at": "q = (0, 0, 1/5)", "equivalent_wavevectors": 2, "frequency_cm-1": 16, "speed_km_per_s": 2.9, "lifetime_ps": 570, "percent_of_heat": 2.2}, {"branch": 2, "at": "q = (0, 0, 1/5)", "equivalent_wavevectors": 2, "frequency_cm-1": 16, "speed_km_per_s": 2.9, "lifetime_ps": 570, "percent_of_heat": 2.2}, {"branch": 1, "at": "q = (1/17, 1/17, 2/5)", "equivalent_wavevectors": 8, "frequency_cm-1": 58, "speed_km_per_s": 4.6, "lifetime_ps": 70, "percent_of_heat": 1.9}], "heat_capacity_weighted_anharmonic_linewidth_percent_of_frequency": 1.5, "cubic_forces_at_classical_thermal_displacements_percent_of_harmonic": 16, "four_phonon_percent_of_heat_carrying_phonons_scattering": 7, "tunnelling_percent_of_conductivity": 1}, "ground_state": {"method": "r²SCAN", "program": "dft", "energy_above_hull_meV_per_atom": 62, "magnetic_order": "none"}, "notes_on_the_results": {"notes": ["The conductivity would be 8% higher without four-phonon scattering, and 2% lower in the relaxation-time approximation.", "Our own correction for the longest sound waves, which phono3py's mesh samples poorly, gives 10% of the conductivity.", "By the fitted force constants, the lowest optical mode at Γ is 164 cm⁻¹, moving the atoms mostly perpendicular to c, with 53% of its kinetic energy on Zn, 35% on Mg and 11% on N; and the lowest mode of the waves that double the cell, at the zone-boundary point q = (0, 0, 1), is 74 cm⁻¹, moving the atoms mostly perpendicular to c, with 61% of its kinetic energy on Mg and 39% on N.", "A separate calculation of its harmonic spectrum, by frozen waves, found no imaginary mode at its own wavevectors.", "The remaining notes are on the crystal's structure and ground state.", "The crystal lies 62 meV per atom above another structure of this formula, one from our own calculations in space group I4/mmm too but with its atoms arranged differently.", "At its size, the gap in r²SCAN is typically 20 to 40% too narrow, by our tests, and can be under half the real one."]}, "run_times": {"this_property": ["Drawing of randomly displaced supercells: 1 s on 4 vCPUs (AMD EPYC).", "r²SCAN single point, 102 runs: from 8 s (20 atoms, 24 k-points) to 23 s (25 atoms, 36 k-points) on 4 vCPUs (AMD EPYC), summing to 24 min.", "r²SCAN single point, 4 runs (30 atoms, 48 k-points): 12 to 14 s each on 16 vCPUs (AMD EPYC), summing to 51 s.", "r²SCAN DFPT permittivity and Born charges with their ground state (5 atoms, 400 k-points, further k-points of its own for the field's response): 21 s on 4 vCPUs (AMD EPYC).", "phono3py and FourPhonon, phonon Boltzmann transport with three-phonon scattering and randomly sampled four-phonon processes, after a fit of force constants to given forces (5 atoms, 2,890 three-phonon q-points): 3.8 min on 16 vCPUs (AMD EPYC).", "Together these used 2.9 vCPU-hours."]}}